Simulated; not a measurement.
{"material": "amorphous Ti₀.₉Hf₀.₁O₂ on GaN", "family": "amorphous insulators on GaN and silicon carbide", "design": {"channel": "GaN", "host": "Ti", "guest": "Hf", "share": 0.1, "nitrogen": 0}, "what": "one periodic stack of amorphous Ti₀.₉Hf₀.₁O₂ and GaN(0001), with two interfaces", "formula": "Ga120Hf4Ti33H18N120O83", "method": "Quenched from the melt with the learned potential PET-MAD, and partly relaxed in r²SCAN with the channel's inner planes held. The barriers use this stack's line-up, HSE06 edges for the channel, and dielectric-dependent PBE0 edges for the vibrating glass. The channel is two mirrored halves, whose backs are capped with hydrogen and face each other across a gap.", "check_against_measurements": {"summary": "Barriers for holes were compared with 18 photoemission values from three groups, mostly of simple oxides on GaN. A change of insulator within one group's values was 0.63 eV off, against 1.03 eV for predicting no change, but among the metal oxides alone it was hardly better than predicting no change. Barriers for electrons failed the same check (1.6 eV off, no better than no change), and oxynitrides, the interface's own dipole and the other properties are unchecked.", "properties": {"barrier for holes": {"bar": "missed, with an error in a change of 0.63 eV, where 0.5 was allowed and predicting no change gives 1.03", "least_change_taken_as_resolved": "0.65 eV"}}, "failed": {"barrier for electrons": "an error in a change of 1.63 eV, against a bar of 0.50 and 1.60 for predicting no change"}}, "known_limit": "Against 12 measured cases on GaN and SiC, ten of this method's conduction edges were within about 0.8 eV, as often high as low. MgO's was about 3 eV too low, and that of an oxide of Al and Ti 1.5 eV too high. So a change in the barrier for electrons between insulators was no better than predicting none.", "caveats": ["By our own rule, a cell is partly crystallised if its cations' strongest Bragg peak is over half a perfect crystal's. Glassy ones have 0.15 to 0.4 of it, and some lie between.", "The hybrid's gaps of these glasses can miss those of real films by about 2 eV either way. Silica's is 9.9 eV against a measured 8.9 (Afanas'ev and Stesmans, 2000), and MgO's barriers on GaN are 2.3 eV for holes and 0.1 for electrons, against a measured 1.2 and 2.8 (Supardan and colleagues, 2019)."], "against_photoemission": "This very pair wasn't compared. In the check's TiO₂ on GaN, the insulator's conduction edge over the channel's valence edge is 0.53 eV above one group's measured value, and the barrier for holes is 0.34 eV above one group's measured value. This design may miss by another amount.", "quench_ps": 14.4, "partly_crystallised": false, "strongest_bragg_peak_of_the_cations": 0.393, "barriers_ev": {"electrons": 0.596, "holes": 0.92}, "r2scan_gap_at_one_k_point_ev": 2.308, "largest_force_left_ev_angstrom": 0.064, "structure_from_learned_potential": {"lattice_angstrom": [[9.567, 5.524, 0.0], [-9.567, 5.524, 0.0], [0.0, 0.0, 46.169]], "sites_fractional": [["Ga", 0.9964, 0.4976, 0.6082], ["Ga", 0.1649, 0.835, 0.6067], ["Ga", 0.9994, 0.9997, 0.608], ["Ga", 0.167, 0.3323, 0.6074], ["Ga", 0.3293, 0.6627, 0.6057], ["Ga", 0.3317, 0.1668, 0.6067], ["Ga", 0.4987, 0.4978, 0.6066], ["Ga", 0.6668, 0.8329, 0.6073], ["Ga", 0.5028, 0.999, 0.6053], ["Ga", 0.6662, 0.3346, 0.6072], ["Ga", 0.831, 0.6666, 0.608], ["Ga", 0.8318, 0.1675, 0.6085], ["N", 0.1619, 0.6662, 0.5936], ["N", 0.3344, 0.0007, 0.5935], ["N", 0.1639, 0.1652, 0.5934], ["N", 0.3327, 0.4985, 0.593], ["N", 0.4989, 0.8284, 0.5927], ["N", 0.4986, 0.3306, 0.5931], ["N", 0.6646, 0.6659, 0.5936], ["N", 0.8342, 0.002, 0.5941], ["N", 0.667, 0.1686, 0.5933], ["N", 0.8336, 0.502, 0.5936], ["N", 0.9977, 0.8325, 0.5938], ["N", 0.9994, 0.3316, 0.5941], ["Ga", 0.1654, 0.6663, 0.5514], ["Ga", 0.3335, 0.0003, 0.5512], ["Ga", 0.166, 0.1665, 0.5514], ["Ga", 0.3334, 0.4996, 0.5511], ["Ga", 0.5002, 0.8323, 0.5509], ["Ga", 0.5001, 0.3328, 0.5512], ["Ga", 0.6665, 0.6667, 0.5515], ["Ga", 0.8338, 0.0008, 0.5518], ["Ga", 0.6674, 0.1675, 0.5513], ["Ga", 0.8338, 0.5007, 0.5516], ["Ga", 0.9994, 0.833, 0.5515], ["Ga", 0.9998, 0.3329, 0.5518], ["N", 0.0, 0.5, 0.5376], ["N", 0.1667, 0.8333, 0.5376], ["N", 0.0, 0.0, 0.5376], ["N", 0.1667, 0.3333, 0.5376], ["N", 0.3333, 0.6667, 0.5376], ["N", 0.3333, 0.1667, 0.5376], ["N", 0.5, 0.5, 0.5376], ["N", 0.6667, 0.8333, 0.5376], ["N", 0.5, 0.0, 0.5376], ["N", 0.6667, 0.3333, 0.5376], ["N", 0.8333, 0.6667, 0.5376], ["N", 0.8333, 0.1667, 0.5376], ["Ga", 0.0, 0.5, 0.4952], ["Ga", 0.1667, 0.8333, 0.4952], ["Ga", 0.0, 0.0, 0.4952], ["Ga", 0.1667, 0.3333, 0.4952], ["Ga", 0.3333, 0.6667, 0.4952], ["Ga", 0.3333, 0.1667, 0.4952], ["Ga", 0.5, 0.5, 0.4952], ["Ga", 0.6667, 0.8333, 0.4952], ["Ga", 0.5, 0.0, 0.4952], ["Ga", 0.6667, 0.3333, 0.4952], ["Ga", 0.8333, 0.6667, 0.4952], ["Ga", 0.8333, 0.1667, 0.4952], ["N", 0.1667, 0.6667, 0.4813], ["N", 0.3333, 1.0, 0.4813], ["N", 0.1667, 0.1667, 0.4813], ["N", 0.3333, 0.5, 0.4813], ["N", 0.5, 0.8333, 0.4813], ["N", 0.5, 0.3333, 0.4813], ["N", 0.6667, 0.6667, 0.4813], ["N", 0.8333, 1.0, 0.4813], ["N", 0.6667, 0.1667, 0.4813], ["N", 0.8333, 0.5, 0.4813], ["N", 0.0, 0.8333, 0.4813], ["N", 1.0, 0.3333, 0.4813], ["Ga", 0.1667, 0.6667, 0.439], ["Ga", 0.3333, 1.0, 0.439], ["Ga", 0.1667, 0.1667, 0.439], ["Ga", 0.3333, 0.5, 0.439], ["Ga", 0.5, 0.8333, 0.439], ["Ga", 0.5, 0.3333, 0.439], ["Ga", 0.6667, 0.6667, 0.439], ["Ga", 0.8333, 1.0, 0.439], ["Ga", 0.6667, 0.1667, 0.439], ["Ga", 0.8333, 0.5, 0.439], ["Ga", 0.0, 0.8333, 0.439], ["Ga", 1.0, 0.3333, 0.439], ["N", 0.0, 0.5, 0.4251], ["N", 0.1667, 0.8333, 0.4251], ["N", 0.0, 0.0, 0.4251], ["N", 0.1667, 0.3333, 0.4251], ["N", 0.3333, 0.6667, 0.4251], ["N", 0.3333, 0.1667, 0.4251], ["N", 0.5, 0.5, 0.4251], ["N", 0.6667, 0.8333, 0.4251], ["N", 0.5, 0.0, 0.4251], ["N", 0.6667, 0.3333, 0.4251], ["N", 0.8333, 0.6667, 0.4251], ["N", 0.8333, 0.1667, 0.4251], ["Ga", 0.0, 0.5, 0.3827], ["Ga", 0.1667, 0.8333, 0.3827], ["Ga", 0.0, 0.0, 0.3827], ["Ga", 0.1667, 0.3333, 0.3827], ["Ga", 0.3333, 0.6667, 0.3827], ["Ga", 0.3333, 0.1667, 0.3827], ["Ga", 0.5, 0.5, 0.3827], ["Ga", 0.6667, 0.8333, 0.3827], ["Ga", 0.5, 0.0, 0.3827], ["Ga", 0.6667, 0.3333, 0.3827], ["Ga", 0.8333, 0.6667, 0.3827], ["Ga", 0.8333, 0.1667, 0.3827], ["N", 0.1667, 0.6667, 0.3688], ["N", 0.3333, 1.0, 0.3688], ["N", 0.1667, 0.1667, 0.3688], ["N", 0.3333, 0.5, 0.3688], ["N", 0.5, 0.8333, 0.3688], ["N", 0.5, 0.3333, 0.3688], ["N", 0.6667, 0.6667, 0.3688], ["N", 0.8333, 1.0, 0.3688], ["N", 0.6667, 0.1667, 0.3688], ["N", 0.8333, 0.5, 0.3688], ["N", 0.0, 0.8333, 0.3688], ["N", 1.0, 0.3333, 0.3688], ["H", 0.3333, 1.0, 0.3467], ["H", 0.1667, 0.1667, 0.3467], ["H", 0.3333, 0.5, 0.3467], ["H", 0.5, 0.8333, 0.3467], ["H", 0.6667, 0.6667, 0.3467], ["H", 0.6667, 0.1667, 0.3467], ["H", 0.8333, 0.5, 0.3467], ["H", 0.0, 0.8333, 0.3467], ["H", 1.0, 0.3333, 0.3467], ["Ga", 0.9932, 0.502, 0.9998], ["Ga", 0.1644, 0.8334, 0.0014], ["Ga", 0.9959, 0.0044, 0.9995], ["Ga", 0.1637, 0.3329, 0.002], ["Ga", 0.3242, 0.6638, 0.0], ["Ga", 0.3254, 0.163, 0.0013], ["Ga", 0.4946, 0.5027, 0.0017], ["Ga", 0.6651, 0.8359, 0.001], ["Ga", 0.4952, 0.003, 0.9986], ["Ga", 0.6636, 0.3332, 0.0002], ["Ga", 0.8257, 0.6641, 0.9998], ["Ga", 0.8261, 0.1651, 0.9998], ["N", 0.1602, 0.6651, 0.0149], ["N", 0.3304, 0.9996, 0.0149], ["N", 0.1616, 0.1659, 0.0154], ["N", 0.328, 0.5011, 0.0153], ["N", 0.4942, 0.8336, 0.012], ["N", 0.4949, 0.3331, 0.0128], ["N", 0.6631, 0.6684, 0.0149], ["N", 0.8301, 0.0019, 0.0147], ["N", 0.661, 0.1659, 0.0142], ["N", 0.8276, 0.5003, 0.0146], ["N", 0.9946, 0.8341, 0.0121], ["N", 0.9945, 0.3339, 0.0126], ["Ga", 0.1659, 0.6661, 0.0565], ["Ga", 0.3336, 0.9999, 0.0565], ["Ga", 0.166, 0.1662, 0.0568], ["Ga", 0.3328, 0.5005, 0.0568], ["Ga", 0.4991, 0.8336, 0.0554], ["Ga", 0.4997, 0.3332, 0.0559], ["Ga", 0.6668, 0.6671, 0.0566], ["Ga", 0.8335, 0.0006, 0.0564], ["Ga", 0.6659, 0.1663, 0.0561], ["Ga", 0.8328, 0.5002, 0.0563], ["Ga", 0.9991, 0.8336, 0.0555], ["Ga", 0.9989, 0.3335, 0.0557], ["N", 0.0, 0.5, 0.0701], ["N", 0.1667, 0.8333, 0.0701], ["N", 0.0, 0.0, 0.0701], ["N", 0.1667, 0.3333, 0.0701], ["N", 0.3333, 0.6667, 0.0701], ["N", 0.3333, 0.1667, 0.0701], ["N", 0.5, 0.5, 0.0701], ["N", 0.6667, 0.8333, 0.0701], ["N", 0.5, 0.0, 0.0701], ["N", 0.6667, 0.3333, 0.0701], ["N", 0.8333, 0.6667, 0.0701], ["N", 0.8333, 0.1667, 0.0701], ["Ga", 0.0, 0.5, 0.1125], ["Ga", 0.1667, 0.8333, 0.1125], ["Ga", 0.0, 0.0, 0.1125], ["Ga", 0.1667, 0.3333, 0.1125], ["Ga", 0.3333, 0.6667, 0.1125], ["Ga", 0.3333, 0.1667, 0.1125], ["Ga", 0.5, 0.5, 0.1125], ["Ga", 0.6667, 0.8333, 0.1125], ["Ga", 0.5, 0.0, 0.1125], ["Ga", 0.6667, 0.3333, 0.1125], ["Ga", 0.8333, 0.6667, 0.1125], ["Ga", 0.8333, 0.1667, 0.1125], ["N", 0.1667, 0.6667, 0.1264], ["N", 0.3333, 1.0, 0.1264], ["N", 0.1667, 0.1667, 0.1264], ["N", 0.3333, 0.5, 0.1264], ["N", 0.5, 0.8333, 0.1264], ["N", 0.5, 0.3333, 0.1264], ["N", 0.6667, 0.6667, 0.1264], ["N", 0.8333, 1.0, 0.1264], ["N", 0.6667, 0.1667, 0.1264], ["N", 0.8333, 0.5, 0.1264], ["N", 0.0, 0.8333, 0.1264], ["N", 1.0, 0.3333, 0.1264], ["Ga", 0.1667, 0.6667, 0.1688], ["Ga", 0.3333, 1.0, 0.1688], ["Ga", 0.1667, 0.1667, 0.1688], ["Ga", 0.3333, 0.5, 0.1688], ["Ga", 0.5, 0.8333, 0.1688], ["Ga", 0.5, 0.3333, 0.1688], ["Ga", 0.6667, 0.6667, 0.1688], ["Ga", 0.8333, 1.0, 0.1688], ["Ga", 0.6667, 0.1667, 0.1688], ["Ga", 0.8333, 0.5, 0.1688], ["Ga", 0.0, 0.8333, 0.1688], ["Ga", 1.0, 0.3333, 0.1688], ["N", 0.0, 0.5, 0.1826], ["N", 0.1667, 0.8333, 0.1826], ["N", 0.0, 0.0, 0.1826], ["N", 0.1667, 0.3333, 0.1826], ["N", 0.3333, 0.6667, 0.1826], ["N", 0.3333, 0.1667, 0.1826], ["N", 0.5, 0.5, 0.1826], ["N", 0.6667, 0.8333, 0.1826], ["N", 0.5, 0.0, 0.1826], ["N", 0.6667, 0.3333, 0.1826], ["N", 0.8333, 0.6667, 0.1826], ["N", 0.8333, 0.1667, 0.1826], ["Ga", 0.0, 0.5, 0.225], ["Ga", 0.1667, 0.8333, 0.225], ["Ga", 0.0, 0.0, 0.225], ["Ga", 0.1667, 0.3333, 0.225], ["Ga", 0.3333, 0.6667, 0.225], ["Ga", 0.3333, 0.1667, 0.225], ["Ga", 0.5, 0.5, 0.225], ["Ga", 0.6667, 0.8333, 0.225], ["Ga", 0.5, 0.0, 0.225], ["Ga", 0.6667, 0.3333, 0.225], ["Ga", 0.8333, 0.6667, 0.225], ["Ga", 0.8333, 0.1667, 0.225], ["N", 0.1667, 0.6667, 0.2389], ["N", 0.3333, 1.0, 0.2389], ["N", 0.1667, 0.1667, 0.2389], ["N", 0.3333, 0.5, 0.2389], ["N", 0.5, 0.8333, 0.2389], ["N", 0.5, 0.3333, 0.2389], ["N", 0.6667, 0.6667, 0.2389], ["N", 0.8333, 1.0, 0.2389], ["N", 0.6667, 0.1667, 0.2389], ["N", 0.8333, 0.5, 0.2389], ["N", 0.0, 0.8333, 0.2389], ["N", 1.0, 0.3333, 0.2389], ["H", 0.3333, 1.0, 0.261], ["H", 0.1667, 0.1667, 0.261], ["H", 0.3333, 0.5, 0.261], ["H", 0.5, 0.8333, 0.261], ["H", 0.6667, 0.6667, 0.261], ["H", 0.6667, 0.1667, 0.261], ["H", 0.8333, 0.5, 0.261], ["H", 0.0, 0.8333, 0.261], ["H", 1.0, 0.3333, 0.261], ["O", 0.44, 0.3937, 0.7496], ["Ti", 0.8299, 0.3379, 0.6755], ["O", 0.1452, 0.8568, 0.8484], ["Ti", 0.1485, 0.6687, 0.9372], ["O", 0.8475, 0.7277, 0.7991], ["O", 0.1109, 0.0797, 0.8077], ["O", 0.4822, 0.3532, 0.8737], ["O", 0.7577, 0.8308, 0.9122], ["O", 0.2381, 0.8248, 0.9117], ["O", 0.1877, 0.5312, 0.9132], ["O", 0.2946, 0.6529, 0.6452], ["O", 0.4884, 0.5429, 0.9629], ["O", 0.7114, 0.0566, 0.9128], ["O", 0.9976, 0.8739, 0.8948], ["Ti", 0.38, 0.1713, 0.8821], ["O", 0.9961, 0.0462, 0.9604], ["O", 0.8871, 0.9803, 0.8579], ["Ti", 0.6825, 0.5033, 0.6706], ["O", 0.5081, 0.8924, 0.6947], ["Hf", 0.4769, 0.6641, 0.8302], ["O", 0.6258, 0.6655, 0.8606], ["O", 0.3042, 0.4528, 0.6944], ["O", 0.7985, 0.9664, 0.693], ["O", 0.0628, 0.3084, 0.8643], ["O", 0.2513, 0.9008, 0.8016], ["Ti", 0.2293, 0.0319, 0.8296], ["Ti", 0.3198, 0.9924, 0.9357], ["O", 0.352, 0.5375, 0.8638], ["O", 0.5732, 0.047, 0.7919], ["Ti", 0.5574, 0.5675, 0.7247], ["O", 0.668, 0.1576, 0.6934], ["O", 0.2887, 0.344, 0.915], ["Ti", 0.2965, 0.2027, 0.7362], ["O", 0.1977, 0.332, 0.9627], ["O", 0.4817, 0.1217, 0.9103], ["O", 0.4037, 0.8994, 0.7432], ["Ti", 0.022, 0.1265, 0.7825], ["O", 0.7814, 0.6319, 0.9603], ["O", 0.4661, 0.4986, 0.8089], ["Ti", 0.8257, 0.8097, 0.8761], ["O", 0.8725, 0.6757, 0.863], ["O", 0.9781, 0.3575, 0.6954], ["O", 0.7972, 0.4683, 0.6929], ["O", 0.5732, 0.8729, 0.8413], ["O", 0.1903, 0.8676, 0.647], ["O", 0.6869, 0.3628, 0.6466], ["Ti", 0.1741, 0.4931, 0.8743], ["Ti", 0.035, 0.7438, 0.8815], ["Hf", 0.4041, 0.0343, 0.7751], ["O", 0.4735, 0.6686, 0.7301], ["O", 0.9893, 0.467, 0.6476], ["Hf", 0.3401, 0.8313, 0.667], ["O", 0.6973, 0.6737, 0.6943], ["O", 0.1526, 0.2044, 0.7518], ["O", 0.6902, 0.652, 0.7521], ["O", 0.4873, 0.0324, 0.9588], ["O", 0.281, 0.1206, 0.9625], ["O", 0.6968, 0.8447, 0.9613], ["Ti", 0.0362, 0.8798, 0.7364], ["O", 0.2347, 0.6725, 0.6982], ["Ti", 0.1731, 0.0133, 0.6691], ["O", 0.2091, 0.5858, 0.7565], ["Ti", 0.6539, 0.6736, 0.9397], ["Ti", 0.8183, 0.0101, 0.9352], ["O", 0.9803, 0.533, 0.9605], ["Ti", 0.7734, 0.8043, 0.7781], ["O", 0.4982, 0.4709, 0.646], ["O", 0.9807, 0.6163, 0.9135], ["O", 0.767, 0.3369, 0.9123], ["O", 0.0097, 0.9797, 0.6482], ["O", 0.1991, 0.1332, 0.8614], ["O", 0.8041, 0.1641, 0.6484], ["Ti", 0.5216, 0.5245, 0.8863], ["Ti", 0.8663, 0.5793, 0.7787], ["O", 0.002, 0.124, 0.9119], ["Ti", 0.1773, 0.7264, 0.8243], ["Ti", 0.0381, 0.135, 0.8727], ["Ti", 0.4933, 0.0512, 0.7119], ["O", 0.0306, 0.2968, 0.7893], ["O", 0.0151, 0.8887, 0.6966], ["Ti", 0.6572, 0.1691, 0.932], ["O", 0.3894, 0.1944, 0.7943], ["O", 0.3952, 0.0935, 0.8491], ["Ti", 0.3188, 0.4946, 0.938], ["O", 0.2161, 0.006, 0.7473], ["O", 0.9301, 0.94, 0.7551], ["O", 0.8298, 0.0041, 0.7953], ["O", 0.0237, 0.5941, 0.8028], ["O", 0.3008, 0.1664, 0.6465], ["O", 0.1934, 0.8296, 0.962], ["O", 0.5968, 0.7798, 0.7925], ["Ti", 0.5004, 0.387, 0.7874], ["O", 0.3069, 0.6806, 0.8172], ["O", 0.9695, 0.7064, 0.7491], ["Ti", 0.1683, 0.173, 0.9383], ["Ti", 0.6525, 0.9571, 0.8088], ["O", 0.2468, 0.1775, 0.6976], ["Ti", 0.8249, 0.8362, 0.6741], ["Ti", 0.6823, 0.0048, 0.6713], ["O", 0.8092, 0.6718, 0.6478], ["Ti", 0.3515, 0.3522, 0.6718], ["O", 0.7909, 0.1366, 0.9605], ["O", 0.4747, 0.165, 0.7385], ["O", 0.9034, 0.4426, 0.7606], ["Ti", 0.0534, 0.4657, 0.7778], ["O", 0.5211, 0.413, 0.6961], ["O", 0.6859, 0.4443, 0.7866], ["Hf", 0.1546, 0.4799, 0.6737], ["O", 0.1228, 0.6188, 0.8603], ["O", 0.6989, 0.86, 0.647], ["O", 0.6887, 0.3347, 0.9606], ["O", 0.2771, 0.6265, 0.9608], ["Ti", 0.8092, 0.4878, 0.9347], ["O", 0.338, 0.996, 0.6899], ["O", 0.4821, 0.62, 0.9155], ["O", 0.2388, 0.0788, 0.9128], ["Ti", 0.3377, 0.7119, 0.7324], ["O", 0.6703, 0.5483, 0.9121], ["O", 0.1936, 0.3515, 0.6472], ["O", 0.5113, 0.9654, 0.6439]]}, "structure_after_r2scan": {"lattice_angstrom": [[9.567, 5.524, 0.0], [-9.567, 5.524, 0.0], [0.0, 0.0, 46.169]], "sites_fractional": [["Ga", 0.9993, 0.4977, 0.6083], ["Ga", 0.1682, 0.8352, 0.6068], ["Ga", 0.0027, 0.9999, 0.6081], ["Ga", 0.17, 0.3328, 0.6076], ["Ga", 0.3319, 0.6629, 0.6056], ["Ga", 0.3346, 0.1674, 0.6065], ["Ga", 0.5015, 0.4982, 0.6071], ["Ga", 0.67, 0.833, 0.6075], ["Ga", 0.5057, 0.999, 0.6055], ["Ga", 0.6688, 0.3347, 0.6074], ["Ga", 0.8342, 0.6668, 0.6079], ["Ga", 0.8348, 0.1675, 0.6084], ["N", 0.1645, 0.6665, 0.5936], ["N", 0.3374, 0.0011, 0.5935], ["N", 0.1666, 0.1657, 0.5935], ["N", 0.3356, 0.4986, 0.5932], ["N", 0.5019, 0.8286, 0.5929], ["N", 0.5015, 0.3316, 0.5932], ["N", 0.6674, 0.666, 0.5937], ["N", 0.8371, 0.0019, 0.5942], ["N", 0.6698, 0.1688, 0.5935], ["N", 0.8361, 0.5019, 0.5937], ["N", 0.0011, 0.833, 0.5939], ["N", 0.0024, 0.3321, 0.5942], ["Ga", 0.1656, 0.6664, 0.5514], ["Ga", 0.3339, 0.0004, 0.5513], ["Ga", 0.1661, 0.1666, 0.5514], ["Ga", 0.3338, 0.4995, 0.5512], ["Ga", 0.5006, 0.8323, 0.551], ["Ga", 0.5004, 0.3331, 0.5513], ["Ga", 0.6667, 0.6667, 0.5516], ["Ga", 0.8342, 0.0007, 0.5518], ["Ga", 0.6676, 0.1676, 0.5514], ["Ga", 0.8341, 0.5007, 0.5517], ["Ga", 0.9998, 0.8331, 0.5516], ["Ga", 0.0003, 0.333, 0.5519], ["N", 0.0, 0.5, 0.5376], ["N", 0.1667, 0.8333, 0.5376], ["N", 0.0, 0.0, 0.5376], ["N", 0.1667, 0.3333, 0.5376], ["N", 0.3333, 0.6667, 0.5376], ["N", 0.3333, 0.1667, 0.5376], ["N", 0.5, 0.5, 0.5376], ["N", 0.6667, 0.8333, 0.5376], ["N", 0.5, 0.0, 0.5376], ["N", 0.6667, 0.3333, 0.5376], ["N", 0.8333, 0.6667, 0.5376], ["N", 0.8333, 0.1667, 0.5376], ["Ga", 0.0, 0.5, 0.4952], ["Ga", 0.1667, 0.8333, 0.4952], ["Ga", 0.0, 0.0, 0.4952], ["Ga", 0.1667, 0.3333, 0.4952], ["Ga", 0.3333, 0.6667, 0.4952], ["Ga", 0.3333, 0.1667, 0.4952], ["Ga", 0.5, 0.5, 0.4952], ["Ga", 0.6667, 0.8333, 0.4952], ["Ga", 0.5, 0.0, 0.4952], ["Ga", 0.6667, 0.3333, 0.4952], ["Ga", 0.8333, 0.6667, 0.4952], ["Ga", 0.8333, 0.1667, 0.4952], ["N", 0.1667, 0.6667, 0.4813], ["N", 0.3333, 1.0, 0.4813], ["N", 0.1667, 0.1667, 0.4813], ["N", 0.3333, 0.5, 0.4813], ["N", 0.5, 0.8333, 0.4813], ["N", 0.5, 0.3333, 0.4813], ["N", 0.6667, 0.6667, 0.4813], ["N", 0.8333, 1.0, 0.4813], ["N", 0.6667, 0.1667, 0.4813], ["N", 0.8333, 0.5, 0.4813], ["N", 0.0, 0.8333, 0.4813], ["N", 1.0, 0.3333, 0.4813], ["Ga", 0.1667, 0.6667, 0.439], ["Ga", 0.3333, 1.0, 0.439], ["Ga", 0.1667, 0.1667, 0.439], ["Ga", 0.3333, 0.5, 0.439], ["Ga", 0.5, 0.8333, 0.439], ["Ga", 0.5, 0.3333, 0.439], ["Ga", 0.6667, 0.6667, 0.439], ["Ga", 0.8333, 1.0, 0.439], ["Ga", 0.6667, 0.1667, 0.439], ["Ga", 0.8333, 0.5, 0.439], ["Ga", 0.0, 0.8333, 0.439], ["Ga", 1.0, 0.3333, 0.439], ["N", 0.0, 0.5, 0.4251], ["N", 0.1667, 0.8333, 0.4251], ["N", 0.0, 0.0, 0.4251], ["N", 0.1667, 0.3333, 0.4251], ["N", 0.3333, 0.6667, 0.4251], ["N", 0.3333, 0.1667, 0.4251], ["N", 0.5, 0.5, 0.4251], ["N", 0.6667, 0.8333, 0.4251], ["N", 0.5, 0.0, 0.4251], ["N", 0.6667, 0.3333, 0.4251], ["N", 0.8333, 0.6667, 0.4251], ["N", 0.8333, 0.1667, 0.4251], ["Ga", 0.0, 0.5, 0.3827], ["Ga", 0.1667, 0.8333, 0.3827], ["Ga", 0.0, 0.0, 0.3827], ["Ga", 0.1667, 0.3333, 0.3827], ["Ga", 0.3333, 0.6667, 0.3827], ["Ga", 0.3333, 0.1667, 0.3827], ["Ga", 0.5, 0.5, 0.3827], ["Ga", 0.6667, 0.8333, 0.3827], ["Ga", 0.5, 0.0, 0.3827], ["Ga", 0.6667, 0.3333, 0.3827], ["Ga", 0.8333, 0.6667, 0.3827], ["Ga", 0.8333, 0.1667, 0.3827], ["N", 0.1667, 0.6667, 0.3688], ["N", 0.3333, 1.0, 0.3688], ["N", 0.1667, 0.1667, 0.3688], ["N", 0.3333, 0.5, 0.3688], ["N", 0.5, 0.8333, 0.3688], ["N", 0.5, 0.3333, 0.3688], ["N", 0.6667, 0.6667, 0.3688], ["N", 0.8333, 1.0, 0.3688], ["N", 0.6667, 0.1667, 0.3688], ["N", 0.8333, 0.5, 0.3688], ["N", 0.0, 0.8333, 0.3688], ["N", 1.0, 0.3333, 0.3688], ["H", 0.3333, 1.0, 0.3467], ["H", 0.1667, 0.1667, 0.3467], ["H", 0.3333, 0.5, 0.3467], ["H", 0.5, 0.8333, 0.3467], ["H", 0.6667, 0.6667, 0.3467], ["H", 0.6667, 0.1667, 0.3467], ["H", 0.8333, 0.5, 0.3467], ["H", 0.0, 0.8333, 0.3467], ["H", 1.0, 0.3333, 0.3467], ["Ga", 0.997, 0.5024, 0.0001], ["Ga", 0.1676, 0.8337, 0.0011], ["Ga", 0.9994, 0.0049, 0.9996], ["Ga", 0.1675, 0.3333, 0.0018], ["Ga", 0.3279, 0.6639, 0.0], ["Ga", 0.3288, 0.1633, 0.0016], ["Ga", 0.4982, 0.5032, 0.0017], ["Ga", 0.6688, 0.8362, 0.0007], ["Ga", 0.4991, 0.0038, 0.999], ["Ga", 0.6676, 0.3338, 0.0001], ["Ga", 0.829, 0.6643, 1.0], ["Ga", 0.8295, 0.1653, 0.9999], ["N", 0.164, 0.6659, 0.0148], ["N", 0.3334, 0.9996, 0.0149], ["N", 0.1649, 0.1664, 0.0154], ["N", 0.3315, 0.5015, 0.0153], ["N", 0.4979, 0.8339, 0.012], ["N", 0.4987, 0.3337, 0.0128], ["N", 0.6665, 0.669, 0.0148], ["N", 0.8334, 0.0022, 0.0147], ["N", 0.6649, 0.1668, 0.0143], ["N", 0.8313, 0.5008, 0.0147], ["N", 0.9981, 0.8345, 0.0122], ["N", 0.9982, 0.3342, 0.0126], ["Ga", 0.1663, 0.6663, 0.0564], ["Ga", 0.3338, 0.9998, 0.0565], ["Ga", 0.1662, 0.1663, 0.0568], ["Ga", 0.3331, 0.5005, 0.0568], ["Ga", 0.4996, 0.8336, 0.0554], ["Ga", 0.5002, 0.3334, 0.0559], ["Ga", 0.6671, 0.6673, 0.0565], ["Ga", 0.8337, 0.0005, 0.0564], ["Ga", 0.6663, 0.1664, 0.0561], ["Ga", 0.8331, 0.5002, 0.0564], ["Ga", 0.9995, 0.8336, 0.0555], ["Ga", 0.9994, 0.3334, 0.0557], ["N", 0.0, 0.5, 0.0701], ["N", 0.1667, 0.8333, 0.0701], ["N", 0.0, 0.0, 0.0701], ["N", 0.1667, 0.3333, 0.0701], ["N", 0.3333, 0.6667, 0.0701], ["N", 0.3333, 0.1667, 0.0701], ["N", 0.5, 0.5, 0.0701], ["N", 0.6667, 0.8333, 0.0701], ["N", 0.5, 0.0, 0.0701], ["N", 0.6667, 0.3333, 0.0701], ["N", 0.8333, 0.6667, 0.0701], ["N", 0.8333, 0.1667, 0.0701], ["Ga", 0.0, 0.5, 0.1125], ["Ga", 0.1667, 0.8333, 0.1125], ["Ga", 0.0, 0.0, 0.1125], ["Ga", 0.1667, 0.3333, 0.1125], ["Ga", 0.3333, 0.6667, 0.1125], ["Ga", 0.3333, 0.1667, 0.1125], ["Ga", 0.5, 0.5, 0.1125], ["Ga", 0.6667, 0.8333, 0.1125], ["Ga", 0.5, 0.0, 0.1125], ["Ga", 0.6667, 0.3333, 0.1125], ["Ga", 0.8333, 0.6667, 0.1125], ["Ga", 0.8333, 0.1667, 0.1125], ["N", 0.1667, 0.6667, 0.1264], ["N", 0.3333, 1.0, 0.1264], ["N", 0.1667, 0.1667, 0.1264], ["N", 0.3333, 0.5, 0.1264], ["N", 0.5, 0.8333, 0.1264], ["N", 0.5, 0.3333, 0.1264], ["N", 0.6667, 0.6667, 0.1264], ["N", 0.8333, 1.0, 0.1264], ["N", 0.6667, 0.1667, 0.1264], ["N", 0.8333, 0.5, 0.1264], ["N", 0.0, 0.8333, 0.1264], ["N", 1.0, 0.3333, 0.1264], ["Ga", 0.1667, 0.6667, 0.1688], ["Ga", 0.3333, 1.0, 0.1688], ["Ga", 0.1667, 0.1667, 0.1688], ["Ga", 0.3333, 0.5, 0.1688], ["Ga", 0.5, 0.8333, 0.1688], ["Ga", 0.5, 0.3333, 0.1688], ["Ga", 0.6667, 0.6667, 0.1688], ["Ga", 0.8333, 1.0, 0.1688], ["Ga", 0.6667, 0.1667, 0.1688], ["Ga", 0.8333, 0.5, 0.1688], ["Ga", 0.0, 0.8333, 0.1688], ["Ga", 1.0, 0.3333, 0.1688], ["N", 0.0, 0.5, 0.1826], ["N", 0.1667, 0.8333, 0.1826], ["N", 0.0, 0.0, 0.1826], ["N", 0.1667, 0.3333, 0.1826], ["N", 0.3333, 0.6667, 0.1826], ["N", 0.3333, 0.1667, 0.1826], ["N", 0.5, 0.5, 0.1826], ["N", 0.6667, 0.8333, 0.1826], ["N", 0.5, 0.0, 0.1826], ["N", 0.6667, 0.3333, 0.1826], ["N", 0.8333, 0.6667, 0.1826], ["N", 0.8333, 0.1667, 0.1826], ["Ga", 0.0, 0.5, 0.225], ["Ga", 0.1667, 0.8333, 0.225], ["Ga", 0.0, 0.0, 0.225], ["Ga", 0.1667, 0.3333, 0.225], ["Ga", 0.3333, 0.6667, 0.225], ["Ga", 0.3333, 0.1667, 0.225], ["Ga", 0.5, 0.5, 0.225], ["Ga", 0.6667, 0.8333, 0.225], ["Ga", 0.5, 0.0, 0.225], ["Ga", 0.6667, 0.3333, 0.225], ["Ga", 0.8333, 0.6667, 0.225], ["Ga", 0.8333, 0.1667, 0.225], ["N", 0.1667, 0.6667, 0.2389], ["N", 0.3333, 1.0, 0.2389], ["N", 0.1667, 0.1667, 0.2389], ["N", 0.3333, 0.5, 0.2389], ["N", 0.5, 0.8333, 0.2389], ["N", 0.5, 0.3333, 0.2389], ["N", 0.6667, 0.6667, 0.2389], ["N", 0.8333, 1.0, 0.2389], ["N", 0.6667, 0.1667, 0.2389], ["N", 0.8333, 0.5, 0.2389], ["N", 0.0, 0.8333, 0.2389], ["N", 1.0, 0.3333, 0.2389], ["H", 0.3333, 1.0, 0.261], ["H", 0.1667, 0.1667, 0.261], ["H", 0.3333, 0.5, 0.261], ["H", 0.5, 0.8333, 0.261], ["H", 0.6667, 0.6667, 0.261], ["H", 0.6667, 0.1667, 0.261], ["H", 0.8333, 0.5, 0.261], ["H", 0.0, 0.8333, 0.261], ["H", 1.0, 0.3333, 0.261], ["O", 0.4699, 0.3993, 0.7509], ["Ti", 0.8365, 0.3375, 0.6753], ["O", 0.156, 0.8568, 0.8476], ["Ti", 0.1656, 0.6741, 0.9367], ["O", 0.8797, 0.7411, 0.7999], ["O", 0.1339, 0.0918, 0.8076], ["O", 0.4938, 0.3546, 0.874], ["O", 0.7722, 0.8334, 0.9127], ["O", 0.2684, 0.8282, 0.9131], ["O", 0.2026, 0.5321, 0.9125], ["O", 0.2993, 0.6535, 0.6451], ["O", 0.4966, 0.5413, 0.9628], ["O", 0.7214, 0.057, 0.9129], ["O", 0.0103, 0.8677, 0.8943], ["Ti", 0.3924, 0.1733, 0.8831], ["O", 0.0037, 0.0455, 0.9604], ["O", 0.9027, 0.9819, 0.8581], ["Ti", 0.6903, 0.5051, 0.6703], ["O", 0.518, 0.8887, 0.6947], ["Hf", 0.4973, 0.6715, 0.8304], ["O", 0.6423, 0.6715, 0.8606], ["O", 0.3042, 0.4492, 0.6953], ["O", 0.8107, 0.9677, 0.6928], ["O", 0.0786, 0.3127, 0.8642], ["O", 0.271, 0.9061, 0.8018], ["Ti", 0.2463, 0.0353, 0.83], ["Ti", 0.333, 0.9937, 0.9361], ["O", 0.3679, 0.543, 0.8634], ["O", 0.5936, 0.0505, 0.7916], ["Ti", 0.5873, 0.5728, 0.7262], ["O", 0.6776, 0.1552, 0.6931], ["O", 0.2966, 0.3398, 0.9153], ["Ti", 0.3234, 0.2126, 0.736], ["O", 0.2046, 0.3323, 0.9628], ["O", 0.4954, 0.1287, 0.9112], ["O", 0.4217, 0.9002, 0.7435], ["Ti", 0.0453, 0.1365, 0.7821], ["O", 0.7898, 0.6311, 0.9604], ["O", 0.4865, 0.5034, 0.8098], ["Ti", 0.8413, 0.8127, 0.8767], ["O", 0.8793, 0.6708, 0.8621], ["O", 0.9844, 0.3579, 0.6954], ["O", 0.8016, 0.4659, 0.693], ["O", 0.5949, 0.8803, 0.841], ["O", 0.1989, 0.8691, 0.6471], ["O", 0.691, 0.3621, 0.6467], ["Ti", 0.1907, 0.4977, 0.8736], ["Ti", 0.0402, 0.7336, 0.8792], ["Hf", 0.4242, 0.0385, 0.7753], ["O", 0.4977, 0.6678, 0.7307], ["O", 0.9947, 0.4681, 0.6478], ["Hf", 0.3485, 0.8317, 0.667], ["O", 0.7213, 0.6793, 0.6955], ["O", 0.1816, 0.2155, 0.7521], ["O", 0.7248, 0.6555, 0.7539], ["O", 0.4975, 0.0338, 0.9593], ["O", 0.2905, 0.1236, 0.9628], ["O", 0.7037, 0.8441, 0.9612], ["Ti", 0.0608, 0.8926, 0.7362], ["O", 0.2493, 0.6741, 0.6985], ["Ti", 0.1855, 0.0157, 0.669], ["O", 0.2331, 0.5943, 0.7558], ["Ti", 0.6628, 0.6735, 0.9397], ["Ti", 0.8282, 0.0101, 0.9351], ["O", 0.9891, 0.5312, 0.9607], ["Ti", 0.8026, 0.8142, 0.7791], ["O", 0.5059, 0.4751, 0.6466], ["O", 0.9991, 0.6214, 0.9135], ["O", 0.785, 0.3396, 0.9134], ["O", 0.0182, 0.9805, 0.6482], ["O", 0.212, 0.1338, 0.8618], ["O", 0.8113, 0.1635, 0.6483], ["Ti", 0.5404, 0.529, 0.886], ["Ti", 0.8831, 0.5873, 0.7771], ["O", 0.0132, 0.123, 0.9116], ["Ti", 0.1947, 0.731, 0.8234], ["Ti", 0.0523, 0.1386, 0.8726], ["Ti", 0.5061, 0.0501, 0.7119], ["O", 0.0507, 0.3076, 0.7878], ["O", 0.0311, 0.896, 0.6964], ["Ti", 0.6701, 0.1718, 0.9323], ["O", 0.4134, 0.1982, 0.7958], ["O", 0.4079, 0.0927, 0.8505], ["Ti", 0.3279, 0.4926, 0.9377], ["O", 0.2399, 0.0157, 0.7478], ["O", 0.955, 0.9524, 0.7555], ["O", 0.8556, 0.0129, 0.7963], ["O", 0.0433, 0.5999, 0.8011], ["O", 0.309, 0.169, 0.6464], ["O", 0.1979, 0.8305, 0.9618], ["O", 0.6229, 0.7856, 0.7929], ["Ti", 0.5231, 0.3909, 0.7892], ["O", 0.3259, 0.6861, 0.8175], ["O", 0.9995, 0.7218, 0.7487], ["Ti", 0.1778, 0.1723, 0.9386], ["Ti", 0.6758, 0.9634, 0.8085], ["O", 0.2638, 0.1817, 0.6977], ["Ti", 0.8416, 0.8404, 0.674], ["Ti", 0.6918, 0.0021, 0.6709], ["O", 0.8172, 0.6725, 0.6477], ["Ti", 0.3564, 0.355, 0.6722], ["O", 0.8005, 0.1381, 0.9605], ["O", 0.4942, 0.1674, 0.7384], ["O", 0.9215, 0.4538, 0.7587], ["Ti", 0.0716, 0.4745, 0.7759], ["O", 0.5311, 0.4218, 0.6968], ["O", 0.7097, 0.4518, 0.7891], ["Hf", 0.1606, 0.4816, 0.674], ["O", 0.1352, 0.6215, 0.8597], ["O", 0.7069, 0.8591, 0.6472], ["O", 0.6974, 0.3367, 0.9608], ["O", 0.287, 0.6271, 0.9607], ["Ti", 0.8277, 0.4901, 0.9361], ["O", 0.3483, 0.9962, 0.6902], ["O", 0.4935, 0.6182, 0.9153], ["O", 0.2484, 0.0756, 0.9132], ["Ti", 0.3624, 0.7162, 0.7314], ["O", 0.6865, 0.5557, 0.9115], ["O", 0.2001, 0.3534, 0.6473], ["O", 0.5186, 0.9653, 0.644]]}, "definitions": "The barrier for holes is the channel's valence edge less the insulator's, and that for electrons is the insulator's conduction edge less the channel's. By our own rule, the glass's valence edge passes over one filled level for every 20 anions, which in oxides usually puts it 0.2 to 0.7 eV under the highest, and with nitrogen can put it further. Its conduction edge passes over up to as many empty levels that are spread over fewer than ten atoms.", "run_times": ["r²SCAN and HSE06 on the channel's crystal (4 atoms): 11 s on 16 vCPUs (Intel Xeon).", "melt, quench and vibrations of the glass with PET-MAD, 6 runs (102 atoms): 2,514 to 2,715 s each on 4 vCPUs (AMD EPYC).", "r²SCAN relaxation of the glass in the DFT code, 6 runs (102 atoms): 183 to 696 s each on 16 vCPUs (AMD EPYC, Intel Xeon).", "levels of the glass in the DFT code, once with HSE06 and twice with dielectric-dependent PBE0, 6 runs (102 atoms): 294 to 531 s each on 16 vCPUs (AMD EPYC, Intel Xeon).", "melt and quench of the insulator on the channel with PET-MAD, 10 runs (288 atoms): 670 to 1,831 s each on 16 vCPUs (AMD EPYC, Intel Xeon).", "r²SCAN relaxation of the stack in the DFT code, 10 runs (378 atoms): 423 to 1,673 s each on 16 vCPUs (Intel Xeon)."]}